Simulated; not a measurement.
{"formula": "TmP", "space_group": "Fm-3m", "property": "Seebeck coefficient against doping and temperature", "of": {"carriers": "holes"}, "method": {"name": "Boltzmann equation at a constant relaxation time, on r²SCAN's bands with spin–orbit coupling", "program": "VASP 6.6.1 and BoltzTraP2 26.3.1", "known_error": "In our tests on six undoped semimetals at 300 K, it had the wrong sign in four, and missed the measured coefficients by 9 to 177 μV/K. In later tests with our DFT code on ScAs and WSi₂, whose bands overlap by over 1 eV, it had the right signs, and missed their small coefficients by up to 7 μV/K. Our only test on a doped crystal whose bands overlap by over 0.1 eV in r²SCAN was Cu₃SbSe₄, which is really a semiconductor, and there it missed measured coefficients by up to 340 μV/K."}, "notes": ["The bands are VASP's, with its own PAW files, since our DFT code can't give spin–orbit coupling with the PAW files that we made to hold 4f in the core. So their gap without the coupling can differ from the ground state's.", "Each mass is that of one parabolic band with as many holes and the same conductivity or Seebeck coefficient. Those are of the holes alone, and count the undoped crystal's own among them.", "While one sign of carrier conducts, the coefficient depends on how the relaxation time changes with energy, and not on its length. The second set of values has scattering in proportion to the density of states, which in doped crystals missed measurements by more, nearly always falling short, and sometimes had the wrong sign. Among undoped semimetals it had the measured sign in CoSi, NbP, NbAs, TaAs and ScAs, but on r²SCAN's bands not in Fe₂VAl.", "Doping only moves the Fermi level in the static crystal's bands, which is crude at 10²¹ per cm³. Phonon drag and polarons are left out, and whether the crystal can be so doped or so heated isn't calculated.", "The remaining notes are on the crystal's structure and ground state.", "Tm is calculated as trivalent, with its 4f electrons held in the core, so their moment and levels are left out. Its PAW file is pslibrary's, regenerated with an added f projector that was set by agreement with VASP."], "caution": "Some of these results are doubtful; see the notes after them.", "structure": {"cell": {"a": 5.576}, "sites": [["Tm", "4a", 0, 0, 0], ["P", "4b", 0.5, 0.5, 0.5]], "relaxed_in": "r²SCAN", "starting_structure": "a calculated one from the Materials Project"}, "values": {"net_doping_per_cm3": [1e+18, 1e+19, 1e+20, 1e+21], "seebeck_coefficient_microvolt_per_K": {"300 K": [-5, -5, -4, 8], "600 K": [-9, -9, -7, 17], "900 K": [-13, -13, -10, 24]}, "seebeck_coefficient_with_scattering_by_density_of_states_microvolt_per_K": {"300 K": [-5, -5, -4, 2], "600 K": [-10, -10, -9, 2], "900 K": [-14, -14, -13, 0]}, "conductivity_over_relaxation_time_1e18_per_ohm_m_s": {"300 K": [83, 83, 82, 87], "600 K": [85, 85, 84, 90], "900 K": [88, 88, 87, 93]}, "undoped_seebeck_coefficient_microvolt_per_K": {"300 K": -5, "600 K": -9, "900 K": -13}, "undoped_seebeck_coefficient_with_scattering_by_density_of_states_microvolt_per_K": {"300 K": -5, "600 K": -10, "900 K": -15}, "undoped_conductivity_over_relaxation_time_1e18_per_ohm_m_s": {"300 K": 83, "600 K": 85, "900 K": 88}, "undoped_carriers_of_each_sign_per_cm3": {"300 K": 3.5e+20, "600 K": 3.6e+20, "900 K": 3.9e+20}, "fermi_level_below_the_valence_band_top_eV": {"300 K": [0.42, 0.42, 0.44, 0.68], "600 K": [0.41, 0.42, 0.44, 0.68], "900 K": [0.41, 0.42, 0.44, 0.68]}, "conductivity_mass_in_electron_masses": {"300 K": [0.29, 0.29, 0.3, 0.36], "600 K": [0.3, 0.3, 0.3, 0.37], "900 K": [0.31, 0.31, 0.31, 0.38]}, "seebeck_mass_in_electron_masses": {"300 K": [0.51, 0.51, 0.52, 0.62], "600 K": [0.52, 0.52, 0.53, 0.63], "900 K": [0.53, 0.54, 0.55, 0.65]}, "highest_power_factor_over_relaxation_time_1e10_W_per_m_K2_s": {"300 K": 0.58, "600 K": 2.6, "900 K": 5.5}, "doping_at_that_power_factor_per_cm3": {"300 K": 1e+21, "600 K": 1e+21, "900 K": 1e+21}, "seebeck_coefficient_at_that_power_factor_microvolt_per_K": {"300 K": 8, "600 K": 17, "900 K": 24}, "overlap_of_these_bands_eV": 0.77}, "ground_state": {"method": "r²SCAN", "program": "our DFT code", "energy_above_hull_meV_per_atom": 0, "magnetic_order_without_4f_moments": "none"}, "notes_on_the_results": {"notes": ["The undoped crystal's own electrons and holes change the coefficient by 10 μV/K or more up to 10²¹ per cm³ at 300 K, up to 10²¹ at 600 K and up to 10²¹ at 900 K, and the second set's often at heavier doping and lower temperature too. Those values, of which some even have their sign reversed, hang on the overlap, and on giving electrons and holes the same relaxation time. r²SCAN can close a real gap. In our DFT code and without spin–orbit coupling, HSE06 gives these bands no gap.", "The bands have an overlap of 0.77 eV, against an overlap of 0.70 eV without spin–orbit coupling. A narrow gap or an overlap can change much with the method, and these results with it. The 4f electrons of Tm are held in the core. That leaves out their moments, which would scatter the carriers, and their levels, which may lie in the gap and trap them.", "Within 0.3 eV of their top, the valence bands have maxima at Γ (one valley, shared by 2 bands) and at Γ (one valley, 0.17 eV lower).", "BoltzTraP2 interpolated the bands from 579 k-points that symmetry leaves distinct, and misses further points in and around the overlap by about 1 meV.", "If the real crystal has a gap, even HSE06 may leave it too narrow or closed, since the structure was relaxed without one, which can move the bonds that set it.", "The undoped values hang on the overlap, and the coefficient above all on the assumption that electrons and holes have the same relaxation time.", "The highest power factor is sought among the dopings of 10¹⁷ to 10²¹ per cm³ that give the coefficient the carriers' own sign, and leave the Fermi level within 0.5 eV of the overlap. At 300, 600 and 900 K it is still rising at one of those limits. At 300, 600 and 900 K its coefficient is under 100 μV/K in size, so the carriers' own conduction of heat would leave a poor thermoelectric."]}, "run_times": {"this_property": ["VASP, r²SCAN single point, 2 runs (2 atoms): 12 s (5×5×5 k-mesh, light settings) and 33 s (14×14×14 k-mesh) on 4 vCPUs (AMD EPYC).", "VASP, r²SCAN single point with band energies (2 atoms, 1,024 k-points, bands at 96 k-points): 28 s on 4 vCPUs (AMD EPYC).", "VASP, r²SCAN+SOC single point with band energies, 4 runs (2 atoms, 11×11×11 k-mesh): from 2.2 min (bands at 103 k-points) to 8.2 min (bands at 250 k-points) on 4 vCPUs (AMD EPYC), summing to 20 min.", "BoltzTraP2, band interpolation and Boltzmann transport (2 atoms, 4 bands, 579 irreducible k-points): 43 s on 4 vCPUs (AMD EPYC).", "BoltzTraP2, band interpolation and search for valleys (2 atoms, 4 bands, 579 irreducible k-points): 46 s on 4 vCPUs (AMD EPYC).", "Together these used 91 vCPU-minutes."]}}